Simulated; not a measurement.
{"formula": "LaNi4Sn12", "space_group": "Im-3", "property": "Mössbauer parameters", "of": {"nucleus": "119Sn"}, "method": {"name": "r²SCAN", "program": "dft", "known_error": "In our tests its isomer shifts missed 27 measured ones by 0.12 mm/s on average, and its splittings were typically a quarter off, and too large for tin(II)."}, "notes": ["The parameters are for atoms at rest. Velocities are for the γ ray of 23.87 keV. The splitting has the sign of eQVzz, for the excited level's tabulated quadrupole moment Q of −132 mb (Stone, IAEA, INDC(NDS)-0833, 2021).", "The isomer shift is against CaSnO₃ or SnO₂, from the density at the nucleus by a straight line that is fitted to the measured shifts of 27 sites. How well it ranks similar crystals hasn't been tested.", "Spin–orbit coupling is left out, which can move the gradients at and beside Sn. In our tests it moved some heavy elements' by next to nothing, and Bi's in Bi₂Se₃ by over half.", "Where the asymmetry is near 1, the signs and Vzz's axis say little.", "The remaining notes are on the crystal's structure and ground state.", "r²SCAN puts grey tin, the reference for Sn, about 0.1 eV per atom too far below white tin, the metal (against the real difference in Mehl et al., arXiv:2010.07168). So a metal's formation energy can be about 0.1 eV too high for each Sn atom, as our fit to measured intermetallics also finds, with a wide scatter. That changes its energy above the hull only where elemental Sn is a competing phase."], "structure": {"cell": {"a": 9.184}, "sites": [["La", "2a", 0, 0, 0], ["Ni", "8c", 0.25, 0.25, 0.25], ["Sn", "24g", 0, 0.1682, 0.3388]], "relaxed_in": "r²SCAN", "starting_structure": "a calculated one from the Alexandria database"}, "values": {"sites": {"Sn": {"isomer_shift_mm_per_s": 2.21, "quadrupole_splitting_mm_per_s": -1.24, "Vzz_1e21_V_per_m2": 13.3, "asymmetry": 0.9, "Vzz_axis": "at 71° to its shortest bond (to Ni)"}}}, "ground_state": {"method": "r²SCAN", "program": "dft", "energy_above_hull_meV_per_atom": 38, "magnetic_order": "none"}, "notes_on_the_results": {"notes": ["By Löwdin's projections, Sn's valence shell holds 1.52 s and 2.59 p electrons, of which the p orbital along the axis of Vzz holds 0.77 electrons, and the two across it 0.91 each on average. These counts move charge from anions to cations, so they compare only between sites with like neighbours, and to about 0.03 electron. In our tests an imbalance of under 0.2 electron followed the gradient poorly. In a few test crystals an s electron was worth about +3.6 mm/s of shift, and a p electron −0.4."]}, "run_times": {"this_property": ["r²SCAN single point with electric field gradients (17 atoms, 8×8×8 k-mesh): 17 s on 16 vCPUs (Intel Xeon).", "r²SCAN single point with electric field gradients (17 atoms, 256 k-points): 37 s on 4 vCPUs (Intel Xeon).", "r²SCAN single point (17 atoms, 256 k-points): 54 s on 4 vCPUs (Intel Xeon).", "Together these used 11 vCPU-minutes."]}}